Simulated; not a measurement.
{"formula": "BaOs4Sb12", "space_group": "Im-3", "property": "optical response and colour of a metal", "method": {"name": "r²SCAN", "program": "dft", "known_error": "In our tests on 21 metals, its reflectance near 633 nm missed the measured one by 4 percentage points in the median, but by 19 to 28 in copper, TiN and AuAl₂, and in an earlier test by 38 in VN."}, "notes": ["The spectrum is that of independent particles, without local fields or spin–orbit coupling. The free electrons' damping isn't calculated, but taken as 0.1 eV. The transitions between bands are smeared by 0.1 eV, and their lifetimes, which would smooth peaks and dips, are left out.", "A reflectance is a flat surface's at normal incidence, and the colour is that of its mirror reflection in daylight. They and ε are means over polarisations. The film is free-standing and has that mean ε, and the sunlight is AM1.5G. The sphere is far smaller than the wavelength, and a value for a range is a mean over photon energy.", "The lowest plasmon is taken as the first energy at which ε₁ rises through zero with an ε₂ under 2, or under 5 if that zero is sharp. The strongest peak of energy loss can lie far higher. Over 8 eV ε₁ often grazes zero, so the plasmon can be many eV wide, and another zero could have counted. Its energy hasn't been tested against measurement."], "values": {"unscreened_plasma_energy_of_free_electrons_eV": 1.98, "lowest_plasmon_eV": 15.17, "interband_onset_eV": null, "reflectance_percent": {"450 nm": 50, "550 nm": 50, "633 nm": 47, "650 nm": 46}, "permittivity_at_633_nm": {"ε1": 26, "ε2": 9.4}, "interband_ε2": {"0.5 eV": 22, "0.75 eV": 7.2, "1 eV": 6.8, "1.25 eV": 6.4, "1.5 eV": 3.0, "2 eV": 11, "3 eV": 23, "5 eV": 11}, "colour_CIELAB": {"L*": 76, "a*": 0, "b*": -1, "C*": 1}, "sunlight_absorbed_by_an_opaque_piece_percent": 57, "daylight_through_a_10_nm_film_percent": 20, "absorption_of_a_small_sphere_in_water_um2_per_um3": {"400 to 700 nm": 5.7, "700 to 1350 nm": 2.4}, "mean_interband_ε2_from_800_to_2500_nm": 7.6}, "structure": {"cell": {"a": 9.402}, "sites": [["Ba", "2a", 0, 0, 0], ["Os", "8c", 0.25, 0.25, 0.25], ["Sb", "24g", 0, 0.1586, 0.3433]], "relaxed_in": "r²SCAN", "starting_structure": "a calculated one from the Materials Project"}, "ground_state": {"method": "r²SCAN", "program": "dft", "energy_above_hull_meV_per_atom": 0, "magnetic_order": "none"}, "notes_on_the_results": {"notes": ["The mean ε₁ first rises through zero at 0.76 eV, but with an ε₂ of 7.8 that is too damped to count as a plasmon. The lowest zero that is sharp, or has little loss, is the plasmon at 15.17 eV.", "Up to 8 eV, the mean ε₂ of the transitions between bands has a local peak of 25 at 3.2 eV. It is already over 1 at 0.3 eV, the lowest energy that is looked at, so no onset is given. A clear window, in which it stays under 1 just above the plasmon, is looked for only where the plasmon lies under 5 eV.", "Between 0.5 and 5 eV, a small sphere of it in water absorbs with its most prominent peak at 0.75 eV, where its cross-section for each volume is 8.8 μm² per μm³ and ε is −0.64 + 8.1i. By 5 eV that cross-section has risen further, to 46. The sphere's plasmon needs ε₁ near −3.5 and a small ε₂.", "The remaining notes are on the crystal's structure and ground state.", "The ground state's Fermi level lies about 0.8 eV below a gap of about 0.8 eV, with 2 holes between them for every 17 atoms."]}, "run_times": {"this_property": ["r²SCAN single point with independent-particle optics (17 atoms, 6×6×6 k-mesh, 268 bands, k·p interpolation between the k-points): 94 s on 4 vCPUs (AMD EPYC)."]}}